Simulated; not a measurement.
{"formula": "LaCuTeS", "space_group": "P2_1/c", "property": "point defect", "of": {"defect": "La on Cu's site"}, "method": {"name": "HSE06 supercell at one k-point, with the atoms held where r²SCAN left them after a search in PBEsol, and corrected for its size", "program": "VASP 6.6.1, with our DFT code for the band gap and the permittivities, and pydefect 0.10.1 for the correction", "known_error": "This sort of defect wasn't checked systematically, but donors' levels deeper than 0.1 eV were 0.3 eV from measured ones on average, and anion vacancies' 0.5 eV."}, "notes": ["Charges from +2 to 0 were calculated, in a supercell of 48 atoms whose images lie 10.2 Å apart. There, at one mean-value k-point, away from Γ, VASP relaxed eleven defect structures with PBEsol, and then, with r²SCAN, the best at each charge that the defect held. A relaxation stops, often at its first step in the second functional, once it is predicted to gain under 4 meV more in the first or 8 meV in the second, and that gain is counted. One that runs out of steps may have up to 50 meV left. The size correction (after Kumagai and Oba) uses a static permittivity of 20 to 26 by axis.", "Where La has a partly filled d or f shell, its levels are less sure, since its structures and spins come from semilocal functionals, and a hybrid too can misplace such a shell. Much of the conduction-band bottom lies on La, whose 4f levels r²SCAN misplaces, so the defect's levels are less sure than usual.", "Only the nearest neighbours are listed, so longer bonds may be left out.", "The remaining notes are on the crystal's structure and ground state.", "r²SCAN puts Cu's and Ag's filled d levels too high, so such a compound's gap is typically 0.6 to 1.1 eV too narrow, and can close.", "With spin–orbit coupling a gap in r²SCAN is usually too narrow, so it needn't be nearer the real one than the gap without."], "caution": "Some of these results are doubtful; see the notes after them.", "values": {"host_band_gap_eV": 1.07, "stable_charges": [2, 1, 0], "further_charges_may_be_stable": true, "transition_levels": [{"charges": "+2/+1", "above_valence_band_eV": null, "below_conduction_band_eV": null}, {"charges": "+1/0", "above_valence_band_eV": null, "below_conduction_band_eV": null}]}, "structure": {"cell": {"a": 6.514, "b": 7.792, "c": 7.512, "beta": 94.69}, "sites": [["La", "4e", 0.1428, 0.0292, 0.2765], ["Cu", "4e", 0.4289, 0.6541, 0.4564], ["Te", "4e", 0.3805, 0.1088, 0.7228], ["S", "4e", 0.0948, 0.7277, 0.4999]], "relaxed_in": "r²SCAN", "starting_structure": "a measured one from the Crystallography Open Database"}, "ground_state": {"method": "r²SCAN", "program": "our DFT code", "energy_above_hull_meV_per_atom": 0, "magnetic_order": "none"}, "notes_on_the_results": {"notes": ["VASP then ran HSE06 on three of the defect's structures and on the perfect cell, with the atoms held. Those are the states that were stable in r²SCAN or might become so, with any other spin that lay lowest in PBEsol but that neither of the two could hold, and the hybrid hasn't tested any other charge. The valence-band top is the perfect cell's highest level, moved by r²SCAN's step from its k-point to the true top, and the gap of 1.1 eV is HSE06's by our DFT code. These values leave out spin–orbit coupling, which narrows the ground state's gap by 0.14 eV.", "A carrier is widely spread in the hybrid. In so small a cell its exchange with itself and the size correction then make its level too deep, so that isn't settled.", "As the Fermi level rises through the gap, the defect's charge goes from +2 to +1, then 0. (+2/+1) isn't settled, and came out 1.00 eV above the valence-band top and 0.07 eV below the conduction-band bottom. (+1/0) isn't settled: at a charge of 0, a further electron may well be held like the one before it, but this method can't show by how much. It isn't known whether the defect can turn negative.", "Counting from the valence-band top, the study from r²SCAN's energies, in the same gap, has (+2/+1) shallow, about 0.049 eV from the conduction-band bottom by a hydrogen-like model; (+1/0) shallow, about 0.012 eV from the conduction-band bottom by a hydrogen-like model.", "At a charge of +2, it has 1 S at 2.64 Å, 4 Te at 2.94 to 3.44 Å and 1 Cu at 3.18 Å, where Cu had 1 S at 2.30 Å, 1 Cu at 2.64 Å and 3 Te at 2.64 to 2.70 Å, and lies 0.5 Å off the site. At a charge of +1, with one unpaired electron and 51% of the atoms' spin on two La, it has 1 S at 2.65 Å, 4 Te at 2.98 to 3.47 Å and 1 Cu at 3.13 Å, where Cu had 1 S at 2.30 Å, 1 Cu at 2.64 Å and 3 Te at 2.64 to 2.70 Å, and lies 0.4 Å off the site.", "At a charge of +1 a carrier has a wide orbital, which in so small a cell gains up to 0.11 eV too much by exchange with itself, so it may be bound that much less.", "These further numbers aren't settled. By HSE06's own states, at +2, +1 and 0, (+1/0) lies 0.21 eV inside the conduction band. The energy of so spread an electron depends on the cell. At its one k-point, the perfect crystal's lowest empty level lies 0.45 eV above the conduction-band bottom, and the electron gains up to 0.11 eV by exchange with itself."]}, "run_times": {"this_property": ["Our DFT code, r²SCAN single point (16 atoms, 24 k-points): 17 s on 4 vCPUs (AMD EPYC).", "Our DFT code, HSE06 single point, 2 runs (16 atoms, 48 k-points): 2.9 min each on 32 vCPUs (AMD EPYC).", "Our DFT code, r²SCAN single point with band energies (16 atoms, 54 k-points, bands at 4 k-points): 23 s on 4 vCPUs (AMD EPYC).", "Our DFT code, r²SCAN DFPT Γ-point phonons, permittivity and Born charges with their ground state (16 atoms, 112 k-points, further k-points of its own for the field's response): 10 min on 16 vCPUs (AMD EPYC).", "pydefect, finite-size charge corrections, 9 runs: 2 to 3 s each on 4 vCPUs, summing to 21 s.", "Its runs, timed or not, include those on the perfect crystal, and the semilocal search for the defect's structures."]}}